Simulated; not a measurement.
{"formula": "Ti8Pt3Ag", "space_group": "P4/mmm", "property": "optical response and colour of a metal", "method": {"name": "r²SCAN", "program": "dft", "known_error": "In our tests on 21 metals, its reflectance near 633 nm missed the measured one by 4 percentage points in the median, but by 19 to 28 in copper, TiN and AuAl₂, and in an earlier test by 38 in VN."}, "notes": ["The spectrum is that of independent particles, without local fields or spin–orbit coupling. The free electrons' damping isn't calculated, but taken as 0.1 eV. The transitions between bands are smeared by 0.1 eV, and their lifetimes, which would smooth peaks and dips, are left out.", "A reflectance is a flat surface's at normal incidence, and the colour is that of its mirror reflection in daylight. They and ε are means over polarisations. The film is free-standing and has that mean ε, and the sunlight is AM1.5G. The sphere is far smaller than the wavelength, and a value for a range is a mean over photon energy.", "The lowest plasmon is taken as the first energy at which ε₁ rises through zero with an ε₂ under 2, or under 5 if that zero is sharp. The strongest peak of energy loss can lie far higher. Over 8 eV ε₁ often grazes zero, so the plasmon can be many eV wide, and another zero could have counted. Its energy hasn't been tested against measurement."], "structure": {"cell": {"a": 3.121, "c": 19.984}, "sites": [["Ti", "2g", 0, 0, 0.1631], ["Ti", "2g", 0, 0, 0.3226], ["Ti", "2h", 0.5, 0.5, 0.0797], ["Ti", "2h", 0.5, 0.5, 0.4082], ["Pt", "1a", 0, 0, 0], ["Pt", "2h", 0.5, 0.5, 0.2429], ["Ag", "1b", 0, 0, 0.5]], "relaxed_in": "r²SCAN", "starting_structure": "a guess, made by putting other elements into a structure that a learned potential had relaxed, and scaling its cell"}, "values": {"unscreened_plasma_energy_of_free_electrons_eV": 4.13, "least_unscreened_plasma_energy_over_polarisations_eV": 2.28, "polarisation_of_plasmon_and_onset": "across c", "lowest_plasmon_eV": 13.01, "interband_onset_eV": null, "reflectance_percent": {"450 nm": 57, "550 nm": 62, "633 nm": 62, "650 nm": 61}, "permittivity_at_633_nm": {"ε1": -4.8, "ε2": 32}, "interband_ε2": {"0.5 eV": 49, "0.75 eV": 44, "1 eV": 37, "1.25 eV": 37, "1.5 eV": 33, "2 eV": 30, "3 eV": 12, "5 eV": 11}, "plasmonic_quality_−ε1/ε2_at_633_nm": 0.15, "colour_CIELAB": {"L*": 83, "a*": -1, "b*": 5, "C*": 5}, "sunlight_absorbed_by_an_opaque_piece_percent": 39, "daylight_through_a_10_nm_film_percent": 18, "width_of_hyperbolic_range_eV": 0.0, "absorption_of_a_small_sphere_in_water_um2_per_um3": {"400 to 700 nm": 15, "700 to 1350 nm": 4.2}, "mean_interband_ε2_from_800_to_2500_nm": 39}, "ground_state": {"method": "r²SCAN", "program": "dft", "energy_above_hull_meV_per_atom": 101, "magnetic_order": "none"}, "notes_on_the_results": {"notes": ["The free electrons' plasma energy is 4.13 eV (4.8 across c and 2.3 along c). The plasmon is given for light polarised across c, where the crystal conducts best. That polarisation's ε₁ first rises through zero at 0.94 eV, but with an ε₂ of 43 that is too damped to count as a plasmon. The lowest zero that is sharp, or has little loss, is the plasmon at 13.01 eV.", "For light polarised across c, the ε₂ of the transitions between bands is already over 1 at 0.3 eV, the lowest energy that is looked at, so no onset is given. A clear window, in which it stays under 1 just above the plasmon, is looked for only where the plasmon lies under 5 eV.", "At 633 nm, by axis, ε is −8.9 + 38i across c and 3.4 + 19i along c. Depending on the polarisation, it reflects 68% across c and 50% along c, a contrast of 17 points by the unrounded values.", "The absorption of a small sphere of it in water has no strong, clear peak between 0.5 and 5 eV, but rises to 49 μm² per μm³ by 5 eV. The sphere's plasmon needs ε₁ near −3.5 and a small ε₂.", "From 1.80 eV to 3.38 eV, ε₁ is negative for one polarisation and positive for another, and that is the widest of several such stretches. But to count as hyperbolic it has to be larger in size than ε₂ in both, and no such range is 0.05 eV wide. Within that stretch it comes nearest at 2.56 eV, where ε is −9.9 + 16i across c and 3.4 + 16i along c."]}, "run_times": {"this_property": ["r²SCAN single point with independent-particle optics (12 atoms, 392 k-points, 202 bands, k·p interpolation between the k-points): 4.6 min on 4 vCPUs (Intel Xeon)."]}}